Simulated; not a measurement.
{"material": "Al₃Sc(111) on SiC(110) (zinc blende structure)", "family": "metal films on covalent crystals", "design": {"metal": "Al3Sc(111)", "substrate": "SiC(110)"}, "interface": "Al₃Sc(111) on SiC(110) (zinc blende structure)", "metal_structure": "L1₂", "model": "A clean film on a clean face, at 0 K. It is strained to a common cell with at least six of its atoms to a layer, and never to a smaller one or a multiple of that, even where the two lattices match, so it usually meets the face at many different sites. The work of adhesion is the work to part them, or twice the metal's surface energy if that is less. The contact angle follows from it by the Young–Dupré equation.", "method": "r²SCAN+rVV10 with PAW at 450 eV, in the DFT code. The learned potential PET-MAD searched for the face's reconstruction and the film's placing, and DFT relaxed the lowest that it found, with the ceramic's lower half held and the film's outer layers rigid. There is no dipole correction. Each material's crystal and surface energy, and an insulator's band edges, were calculated once beforehand, and aren't among this design's timed runs.", "check_against_measurements": {"summary": "This method failed its check. The work of adhesion was compared with published wetting, mostly read at second hand. Nearly all is of liquid drops, whose works were divided by 0.78, the median ratio of the liquids' measured tensions to the calculated surface energies. On 27 pairs, changes were 0.65 J/m² off, where 0.45 was allowed and predicting none gives 0.61, and the values were 0.7 J/m² too high on average, perhaps because the measured faces were oxidised. Changes of metal on one crystal were 0.44 off, against 0.70, and changes of crystal 0.92, against 0.36. The angle was not scored, and the height and the barrier are unchecked. Only six of the listed crystals were compared, and no film of Sb, Bi or a compound.", "properties": {}}, "known_limit": "The work to part is the strained film's, while the metal's surface energy is the unstrained one. The contact angle, the cap on the work of adhesion and any interface energy therefore mix the two, and may be biased where the strain changes the film's area by over 5%, as it does in this cell. The size of that bias wasn't calculated.", "warnings": ["A barrier below about 1 eV may be no barrier at all, since r²SCAN's Fermi level stops near its own conduction edge, which lies up to 0.8 eV below HSE06's.", "The film is perfectly ordered, and none of its elements is let gather at a face. Its contact angle is only formal.", "To fit the cell, the film is strained by over 7% in one direction, far more than a thick film would hold. The work to part is that strained film's, while the metal's surface energy, which sets the contact angle and caps the work of adhesion, is the unstrained one."], "work_of_adhesion_J_per_m2": 2.63, "work_to_part_J_per_m2": 2.63, "work_to_part_before_sides_relax_J_per_m2": 3.52, "work_to_part_by_PET_MAD_J_per_m2": 2.31, "contact_angle_degrees": 41, "metal_surface_energy_J_per_m2": 1.5, "ceramic_surface_energy_mean_of_both_faces_J_per_m2": 3.4, "first_layer_above_highest_ceramic_atom_angstrom": 1.98, "first_layer_to_nearest_ceramic_atom": {"Al–C": {"least_angstrom": 2.01, "mean_angstrom": 2.55}, "Al–Si": {"least_angstrom": 2.51, "mean_angstrom": 2.65}, "Sc–C": {"least_angstrom": 2.28, "mean_angstrom": 2.52}, "Sc–Si": {"least_angstrom": 2.59, "mean_angstrom": 2.75}}, "in_the_top_angstrom_of_a_cell_of_the_bare_face": "1 C and 1 Si", "area_angstrom2": 107.1, "film_principal_strains": [0.0262, -0.0946], "angle_as_laid_between_film_shortest_in_plane_bond_and_face_shortest_repeat_degrees": 11.4, "k_mesh": [5, 2, 1], "electron_barrier_with_HSE06_edges_eV": 0.52, "ceramic_HSE06_gap_on_its_mesh_eV": 2.22, "barrier_range_over_the_middle_atoms_eV": 0.28, "barrier_definition": "The bulk's HSE06 conduction edge, lined up on the electrostatic potential at the slab's middle atoms, less the slab's r²SCAN+rVV10 Fermi level. The range is the span of those atoms' line-ups. That span is between single sites of a thin, relaxed slab, and isn't the mean's error. In 173 test designs the innermost atoms alone moved the mean by at most about 0.25 eV.", "bulk_HSE06_and_r2SCAN_edges_seconds_on_16_CPUs": 9, "crystals": ["Al₃Sc is indexed in Pm-3m, with a = 4.079 Å, as DFT relaxed it. It started from the Materials Project's entry mp-2121, which PET-MAD relaxed first."], "structure_relaxed_by_PET_MAD": {"cell_angstrom": [[3.077, 4.352, 0.0], [-15.385, 13.055, 0.0], [0.0, 0.0, 27.949]], "elements": ["C", "C", "C", "C", "C", "C", "C", "C", "Si", "Si", "Si", "Si", "Si", "Si", "Si", "Si", "C", "C", "C", "C", "C", "C", "C", "C", "Si", "Si", "Si", "Si", "Si", "Si", "Si", "Si", "C", "C", "C", "C", "C", "C", "C", "C", "Si", "Si", "Si", "Si", "Si", "Si", "Si", "Si", "C", "C", "C", "C", "C", "C", "C", "C", "Si", "Si", "Si", "Si", "Si", "Si", "Si", "Si", "C", "C", "C", "C", "C", "C", "C", "C", "Si", "Si", "Si", "Si", "Si", "Si", "Si", "Si", "C", "C", "C", "C", "C", "C", "C", "C", "Si", "Si", "Si", "Si", "Si", "Si", "Si", "Si", "Al", "Al", "Al", "Al", "Al", "Al", "Al", "Al", "Al", "Al", "Al", "Al", "Sc", "Sc", "Sc", "Sc", "Al", "Al", "Al", "Al", "Al", "Al", "Al", "Al", "Al", "Al", "Al", "Al", "Sc", "Sc", "Sc", "Sc", "Al", "Al", "Al", "Al", "Al", "Al", "Al", "Al", "Al", "Al", "Al", "Al", "Sc", "Sc", "Sc", "Sc", "Al", "Al", "Al", "Al", "Al", "Al", "Al", "Al", "Al", "Al", "Al", "Al", "Sc", "Sc", "Sc", "Sc"], "positions_angstrom": [[-13.84, 12.006, 5.5], [-7.686, 12.006, 5.5], [-10.763, 12.006, 5.5], [-7.686, 7.654, 5.5], [-1.532, 7.654, 5.5], [-4.609, 7.654, 5.5], [1.545, 3.303, 5.5], [-1.532, 3.303, 5.5], [-12.301, 12.856, 5.724], [-9.224, 8.504, 5.724], [-9.224, 12.856, 5.724], [-6.147, 8.504, 5.724], [-3.07, 4.153, 5.724], [-3.07, 8.504, 5.724], [-12.301, 17.208, 5.724], [0.007, 4.153, 5.724], [-12.304, 14.178, 7.006], [-9.228, 9.826, 7.006], [-9.228, 14.178, 7.006], [-6.15, 9.826, 7.006], [-3.073, 5.474, 7.006], [-6.15, 5.474, 7.006], [0.004, 1.123, 7.006], [0.004, 5.474, 7.006], [-10.766, 15.241, 6.974], [-7.689, 10.889, 6.974], [-10.766, 10.889, 6.974], [-7.689, 6.537, 6.974], [-1.535, 6.537, 6.974], [-4.612, 6.537, 6.974], [1.542, 2.186, 6.974], [-1.535, 2.186, 6.974], [-13.847, 11.967, 8.569], [-7.693, 11.967, 8.569], [-10.77, 11.967, 8.569], [-7.693, 7.615, 8.569], [-1.539, 7.615, 8.569], [-4.616, 7.615, 8.569], [1.538, 3.264, 8.569], [-1.539, 3.264, 8.569], [-12.308, 13.055, 8.569], [-9.231, 8.703, 8.569], [-9.231, 13.055, 8.569], [-6.154, 8.703, 8.569], [-3.077, 4.352, 8.569], [-3.077, 8.703, 8.569], [0.0, 0.0, 8.569], [-0.0, 4.352, 8.569], [-12.305, 14.147, 10.099], [-9.241, 9.78, 10.116], [-9.236, 14.138, 10.124], [-6.153, 9.801, 10.101], [-3.078, 5.438, 10.108], [-6.146, 5.458, 10.121], [0.005, 1.084, 10.112], [-0.002, 5.436, 10.104], [-10.768, 15.229, 10.098], [-7.702, 10.868, 10.092], [-10.771, 10.868, 10.09], [-7.692, 6.536, 10.104], [-1.541, 6.524, 10.097], [-4.604, 6.538, 10.094], [1.54, 2.174, 10.098], [-1.537, 2.166, 10.098], [-13.825, 11.977, 11.644], [-7.723, 11.959, 11.639], [-10.788, 11.969, 11.624], [-7.686, 7.648, 11.64], [-1.558, 7.628, 11.655], [-4.596, 7.666, 11.62], [1.55, 3.273, 11.635], [-1.537, 3.266, 11.641], [-12.304, 13.071, 11.652], [-9.253, 8.676, 11.674], [-9.243, 13.037, 11.671], [-6.146, 8.721, 11.656], [-3.078, 4.329, 11.644], [-3.064, 8.752, 11.686], [0.01, -0.008, 11.67], [0.004, 4.342, 11.664], [-12.277, 14.138, 13.172], [-9.296, 9.732, 13.197], [-9.255, 14.081, 13.287], [-6.132, 9.821, 13.133], [-3.124, 5.398, 13.174], [-6.142, 5.516, 13.265], [0.032, 1.071, 13.179], [-0.007, 5.415, 13.152], [-10.778, 15.223, 13.143], [-7.722, 10.786, 13.109], [-10.778, 10.819, 13.087], [-4.63, 10.926, 13.167], [-1.535, 6.414, 13.087], [-4.556, 6.547, 13.082], [-13.828, 15.202, 13.127], [-1.547, 2.098, 13.115], [1.681, 7.862, 15.366], [-11.571, 15.654, 15.545], [-5.983, 14.737, 15.206], [-3.738, 8.877, 14.988], [4.252, 7.519, 15.416], [-8.989, 15.175, 15.325], [-3.293, 14.136, 15.152], [-0.884, 8.585, 14.792], [2.702, 5.283, 15.212], [-7.336, 17.231, 14.783], [-5.018, 12.122, 15.435], [0.32, 10.86, 15.368], [-0.037, 5.85, 15.375], [-10.02, 17.801, 15.25], [-7.673, 12.689, 15.218], [-2.477, 11.248, 15.469], [-1.25, 6.908, 17.751], [4.162, 5.911, 17.677], [-8.905, 13.535, 17.669], [-3.557, 12.418, 17.735], [1.462, 6.401, 17.727], [-8.519, 18.381, 17.697], [-6.228, 13.006, 17.702], [-0.882, 11.795, 17.753], [3.004, 8.574, 17.747], [-10.048, 16.245, 17.73], [-4.642, 15.168, 17.658], [-2.372, 9.564, 17.671], [0.302, 9.073, 17.593], [2.638, 3.73, 17.764], [-7.344, 15.704, 17.627], [-5.016, 10.183, 17.661], [1.388, 4.788, 20.093], [-8.613, 16.755, 20.093], [-6.305, 11.316, 20.093], [-0.92, 10.228, 20.093], [1.772, 9.684, 20.093], [-11.305, 17.299, 20.093], [-5.92, 16.211, 20.093], [-3.613, 10.772, 20.093], [0.234, 7.508, 20.093], [-9.767, 19.475, 20.093], [-7.459, 14.036, 20.093], [-2.074, 12.948, 20.093], [2.926, 6.964, 20.093], [-10.151, 14.58, 20.093], [-4.766, 13.492, 20.093], [-2.459, 8.052, 20.093], [1.644, 8.052, 22.448], [-11.434, 15.667, 22.448], [-6.049, 14.58, 22.448], [-3.741, 9.14, 22.448], [4.336, 7.508, 22.448], [-8.741, 15.124, 22.448], [-3.356, 14.036, 22.448], [-1.048, 8.596, 22.448], [2.798, 5.332, 22.448], [-7.202, 17.299, 22.448], [-4.895, 11.86, 22.448], [0.49, 10.772, 22.448], [0.106, 5.876, 22.448], [-9.895, 17.843, 22.448], [-7.587, 12.404, 22.448], [-2.202, 11.316, 22.448]]}, "structure_relaxed_by_DFT": {"cell_angstrom": [[3.077, 4.352, 0.0], [-15.385, 13.055, 0.0], [0.0, 0.0, 27.949]], "elements": ["C", "C", "C", "C", "C", "C", "C", "C", "Si", "Si", "Si", "Si", "Si", "Si", "Si", "Si", "C", "C", "C", "C", "C", "C", "C", "C", "Si", "Si", "Si", "Si", "Si", "Si", "Si", "Si", "C", "C", "C", "C", "C", "C", "C", "C", "Si", "Si", "Si", "Si", "Si", "Si", "Si", "Si", "C", "C", "C", "C", "C", "C", "C", "C", "Si", "Si", "Si", "Si", "Si", "Si", "Si", "Si", "C", "C", "C", "C", "C", "C", "C", "C", "Si", "Si", "Si", "Si", "Si", "Si", "Si", "Si", "C", "C", "C", "C", "C", "C", "C", "C", "Si", "Si", "Si", "Si", "Si", "Si", "Si", "Si", "Al", "Al", "Al", "Al", "Al", "Al", "Al", "Al", "Al", "Al", "Al", "Al", "Sc", "Sc", "Sc", "Sc", "Al", "Al", "Al", "Al", "Al", "Al", "Al", "Al", "Al", "Al", "Al", "Al", "Sc", "Sc", "Sc", "Sc", "Al", "Al", "Al", "Al", "Al", "Al", "Al", "Al", "Al", "Al", "Al", "Al", "Sc", "Sc", "Sc", "Sc", "Al", "Al", "Al", "Al", "Al", "Al", "Al", "Al", "Al", "Al", "Al", "Al", "Sc", "Sc", "Sc", "Sc"], "positions_angstrom": [[-13.84, 12.006, 5.5], [-7.686, 12.006, 5.5], [-10.763, 12.006, 5.5], [-7.686, 7.654, 5.5], [-1.532, 7.654, 5.5], [-4.609, 7.654, 5.5], [1.545, 3.303, 5.5], [-1.532, 3.303, 5.5], [-12.301, 12.856, 5.724], [-9.224, 8.504, 5.724], [-9.224, 12.856, 5.724], [-6.147, 8.504, 5.724], [-3.07, 4.153, 5.724], [-3.07, 8.504, 5.724], [-12.301, 17.208, 5.724], [0.007, 4.153, 5.724], [-12.304, 14.178, 7.006], [-9.228, 9.826, 7.006], [-9.228, 14.178, 7.006], [-6.15, 9.826, 7.006], [-3.073, 5.474, 7.006], [-6.15, 5.474, 7.006], [0.004, 1.123, 7.006], [0.004, 5.474, 7.006], [-10.766, 15.241, 6.974], [-7.689, 10.889, 6.974], [-10.766, 10.889, 6.974], [-7.689, 6.537, 6.974], [-1.535, 6.537, 6.974], [-4.612, 6.537, 6.974], [1.542, 2.186, 6.974], [-1.535, 2.186, 6.974], [-13.847, 11.967, 8.569], [-7.693, 11.967, 8.569], [-10.77, 11.967, 8.569], [-7.693, 7.615, 8.569], [-1.539, 7.615, 8.569], [-4.616, 7.615, 8.569], [1.538, 3.264, 8.569], [-1.539, 3.264, 8.569], [-12.308, 13.055, 8.569], [-9.231, 8.703, 8.569], [-9.231, 13.055, 8.569], [-6.154, 8.703, 8.569], [-3.077, 4.352, 8.569], [-3.077, 8.703, 8.569], [0.0, 0.0, 8.569], [0.0, 4.352, 8.569], [-12.315, 14.144, 10.087], [-9.24, 9.792, 10.112], [-9.242, 14.15, 10.115], [-6.154, 9.816, 10.093], [-3.085, 5.444, 10.102], [-6.149, 5.466, 10.122], [-0.002, 1.087, 10.105], [-0.007, 5.442, 10.104], [-10.781, 15.23, 10.096], [-7.705, 10.884, 10.093], [-10.774, 10.877, 10.084], [-7.695, 6.551, 10.109], [-1.546, 6.529, 10.1], [-4.611, 6.549, 10.094], [1.535, 2.174, 10.096], [-1.542, 2.172, 10.098], [-13.848, 11.96, 11.64], [-7.727, 11.984, 11.62], [-10.794, 11.972, 11.61], [-7.688, 7.671, 11.64], [-1.565, 7.625, 11.664], [-4.609, 7.677, 11.608], [1.537, 3.267, 11.633], [-1.548, 3.27, 11.639], [-12.327, 13.049, 11.63], [-9.256, 8.701, 11.678], [-9.248, 13.045, 11.654], [-6.151, 8.747, 11.648], [-3.085, 4.331, 11.634], [-3.07, 8.756, 11.69], [-0.006, -0.019, 11.654], [0.0, 4.34, 11.656], [-12.324, 14.118, 13.115], [-9.288, 9.772, 13.202], [-9.269, 14.103, 13.269], [-6.143, 9.868, 13.111], [-3.13, 5.408, 13.154], [-6.153, 5.53, 13.26], [-0.004, 1.081, 13.136], [-0.004, 5.415, 13.142], [-10.827, 15.198, 13.148], [-7.714, 10.861, 13.126], [-10.78, 10.854, 13.095], [-4.632, 10.957, 13.174], [-1.533, 6.4, 13.099], [-4.564, 6.57, 13.076], [-13.855, 15.172, 13.117], [-1.551, 2.106, 13.112], [1.755, 7.862, 15.344], [-11.409, 15.769, 15.525], [-5.91, 14.715, 15.23], [-3.708, 8.799, 14.93], [4.356, 7.529, 15.406], [-8.842, 15.196, 15.339], [-3.2, 14.007, 15.102], [-0.756, 8.602, 14.81], [2.808, 5.282, 15.174], [-7.189, 17.228, 14.826], [-4.934, 12.042, 15.475], [0.466, 10.872, 15.443], [0.064, 5.837, 15.379], [-9.851, 17.915, 15.256], [-7.561, 12.648, 15.272], [-2.384, 11.132, 15.492], [-1.154, 6.917, 17.769], [4.257, 5.927, 17.688], [-8.799, 13.527, 17.707], [-3.475, 12.389, 17.746], [1.559, 6.402, 17.712], [-8.399, 18.422, 17.689], [-6.143, 12.995, 17.728], [-0.815, 11.791, 17.752], [3.093, 8.583, 17.762], [-9.948, 16.293, 17.734], [-4.553, 15.152, 17.66], [-2.297, 9.561, 17.734], [0.393, 9.083, 17.572], [2.724, 3.744, 17.734], [-7.241, 15.7, 17.621], [-4.947, 10.162, 17.626], [1.456, 4.801, 20.097], [-8.544, 16.768, 20.097], [-6.236, 11.329, 20.097], [-0.851, 10.241, 20.097], [1.841, 9.697, 20.097], [-11.236, 17.312, 20.097], [-5.852, 16.224, 20.097], [-3.544, 10.785, 20.097], [0.303, 7.521, 20.097], [-9.698, 19.488, 20.097], [-7.39, 14.049, 20.097], [-2.005, 12.961, 20.097], [2.995, 6.977, 20.097], [-10.082, 14.592, 20.097], [-4.698, 13.505, 20.097], [-2.39, 8.065, 20.097], [1.713, 8.065, 22.452], [-11.365, 15.68, 22.452], [-5.98, 14.592, 22.452], [-3.672, 9.153, 22.452], [4.405, 7.521, 22.452], [-8.672, 15.136, 22.452], [-3.287, 14.049, 22.452], [-0.98, 8.609, 22.452], [2.867, 5.345, 22.452], [-7.134, 17.312, 22.452], [-4.826, 11.873, 22.452], [0.559, 10.785, 22.452], [0.174, 5.889, 22.452], [-9.826, 17.856, 22.452], [-7.518, 12.417, 22.452], [-2.133, 11.329, 22.452]]}, "run_times": ["search of a film's placings with PET-MAD (160 atoms): 128 s on 16 vCPUs (AMD EPYC).", "r²SCAN+rVV10 relaxation of a slab, 5 runs (64 to 160 atoms): 106 to 343 s each on 16 vCPUs (AMD EPYC).", "r²SCAN+rVV10 levels of a slab (160 atoms): 86 s on 16 vCPUs (AMD EPYC)."]}